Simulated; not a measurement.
{"formula": "Hg3AsS4Br", "space_group": "P6_3mc", "property": "an insulator's quasiparticle gap, as photoemission measures it", "method": {"name": "G₀W₀, starting from the crystal as relaxed in r²SCAN", "program": "dft", "settings": {"start": "HSE06"}, "as_run": ["G₀W₀ from HSE06, by the DFT code, on the structure that r²SCAN relaxed in the DFT code, with the screening's full dependence on frequency and without spin–orbit coupling or phonons."], "by_quantity": ["band gap, least direct gap: G₀W₀ from HSE06"], "in_general": "One step of many-body perturbation theory corrects a starting functional's band edges for screened exchange and correlation. Excitons, phonons and spin–orbit coupling, which usually lower absorption edges, are left out. Started from r²SCAN it averaged 0.1 eV above 24 simple solids' measured gaps, and started from HSE06 0.3, scattering by 0.2. From r²SCAN, shallow filled d levels left gaps too narrow, by 1.4 eV in CuCl and 0.5 in ZnO, probably partly because our basis is incomplete. The DFT code calculates the quasiparticle levels. Our own scripts extrapolate them in plane waves and k-points, interpolate the corrections onto the crystal's denser bands, and for heavy atoms may estimate spin–orbit coupling from its effect in r²SCAN."}, "notes": ["G₀W₀ from HSE06, by the DFT code, on the structure that r²SCAN relaxed in the DFT code, with the screening's full dependence on frequency and without spin–orbit coupling or phonons."], "structure": {"cell": {"a": 7.505, "c": 9.626}, "sites": [["Hg", "6c", 0.496, 0.504, 0], ["As", "2a", 0, 0, 0.0128], ["S", "2b", "1/3", "2/3", 0.1328], ["S", "6c", 0.1492, 0.8508, 0.3874], ["Br", "2b", "1/3", "2/3", 0.7174]], "relaxed_in": "r²SCAN", "starting_structure": "a measured one from the Crystallography Open Database"}, "values": {"band_gap_by_G₀W₀_from_HSE06_in_eV": 2.89, "least_direct_gap_by_G₀W₀_from_HSE06_in_eV": 3.16, "excess_of_the_least_direct_gap_over_the_band_gap_by_G₀W₀_from_HSE06_in_eV": 0.27}, "notes_on_the_results": {"notes": ["Band gap by G₀W₀: 2.89 eV, indirect, from M to Γ. The least direct gap is 3.16 eV, at Γ.", "In HSE06, G₀W₀'s two edge states lie 2.38 eV apart. With bare exact exchange in place of HSE06's exchange and correlation they would lie 7.9 eV apart, so screening takes back 5.0 eV. The quasiparticles' weights Z are 0.77 at the top and 0.81 at the bottom.", "Convergence: 18 k-points, with the screening and the empty bands cut off at 100 eV, give an unconverged 2.82 eV. Extrapolating the mesh, from 8 and 18 points, changes that by +0.02 eV. Extrapolating the basis, by runs with harder PAW files and cutoffs of up to 260 eV on a coarser mesh, from r²SCAN, and by a remainder that is fitted to higher cutoffs in small cells, changes it by +0.05 eV. The numerical error is about ±0.06 eV, mostly from the basis.", "Spin–orbit coupling changes r²SCAN's gap by under 0.02 eV."], "on_the_method": {"caveats": ["The numerical error is about ±0.06 eV, mostly from the basis."], "uncertainty_of_the_calculation": {"band gap": "0.06 eV"}}}, "run_times": {"this_calculation": ["G₀W₀@HSE06 quasiparticle energies with their ground state, 2 runs (18 atoms, 1,172 bands, 100 eV screening cutoff): 70 s (2×2×2 k-mesh) and 3.5 min (18 k-points) on 16 vCPUs (Intel Xeon).", "G₀W₀@r²SCAN quasiparticle energies with their ground state, 2 runs (18 atoms, 1 k-point): 18 s (1,172 bands, 100 eV screening cutoff) and 27 s (1,263 bands, 105 eV screening cutoff) on 4 vCPUs (AMD EPYC).", "G₀W₀@r²SCAN quasiparticle energies with their ground state (18 atoms, 1 k-point, 2,376 bands, 165 eV screening cutoff): 13 s on 16 vCPUs (AMD EPYC).", "G₀W₀@r²SCAN quasiparticle energies with their ground state (18 atoms, 1 k-point, 4,586 bands, 260 eV screening cutoff): 50 s on 60 vCPUs (AMD EPYC).", "r²SCAN single point with band energies, 2 runs (18 atoms, 3×3×3 k-mesh, bands at 4 k-points): 15 to 30 s each on 4 vCPUs (AMD EPYC).", "r²SCAN+SOC single point with band energies (18 atoms, 3×3×3 k-mesh, with a search for the band edges over many further k-points): 83 s on 16 vCPUs (Intel Xeon).", "Together these used 2.6 vCPU-hours."]}}